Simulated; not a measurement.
{"formula": "BaCaAsCl", "space_group": "R3m", "property": "refractive index and optical absorption", "method": {"name": "r²SCAN+rVV10 by independent particles, moved to HSE06's gap, without excitons, local fields, phonons or spin–orbit coupling", "program": "dft", "known_error": "In our tests on 54 crystals with direct gaps over 1.2 eV, it missed the refractive index measured below the gap by 3% on average, while Abbe numbers were about a quarter too high, and absorption near the edge was often only half the measured."}, "notes": ["The onsets share the error of HSE06's gap. In our tests on 150 semiconductors to which it gave 1 to 4 eV, HSE06 missed the measured gap by 0.3 eV on average, and was up to about 1 eV too narrow in ionic ones.", "Coordinates of k are in the reciprocal axes of the conventional cell.", "The remaining notes are on the crystal's structure and ground state.", "The gap in r²SCAN+rVV10 is typically 20 to 30% too narrow, by our tests."], "caution": "Some of these results are doubtful; see the notes after them.", "values": {"refractive_index_at_long_wavelengths": 2.36, "electronic_permittivity": 5.57, "refractive_index_at_589_nm": 2.86, "refractive_index_at_589_nm_by_polarisation": {"across c": 2.96, "along c": 2.66}, "birefringence_at_long_wavelengths": 0.03, "birefringence_at_589_nm": 0.301, "abbe_number": null, "onset_of_direct_absorption_at_1_per_μm_eV": 2.08, "onset_above_band_gap_eV": 0.21, "onset_of_direct_absorption_at_10_per_μm_eV": 2.42, "direct_absorption_at_589_nm_per_μm": 2.1, "efficiency_of_an_ideal_solar_cell_0.5_μm_thick_by_direct_absorption_percent": 18.3}, "structure": {"cell": {"a": 4.489, "c": 21.321}, "sites": [["Ba", "3a", 0, 0, 0], ["Ca", "3a", 0, 0, 0.4832], ["As", "3a", 0, 0, 0.7527], ["Cl", "3a", 0, 0, 0.237]], "relaxed_in": "r²SCAN+rVV10", "starting_structure": "a calculated one from the Open Quantum Materials Database"}, "ground_state": {"method": "r²SCAN+rVV10", "program": "dft", "energy_above_hull_meV_per_atom": 60, "magnetic_order": "none"}, "notes_on_the_results": {"notes": ["Every transition is moved up by 0.48 eV, which makes the least direct gap 2.07 eV, as in HSE06. The band gap in HSE06 is 1.87 eV, and without phonons nothing is absorbed between the two.", "The transition across r²SCAN+rVV10's least direct gap, at the zone-boundary point k = (0, 0.5, 1), is weak: its Kane energy 2|p|²/m is 0.61 eV, as a mean over polarisations (0.92 across c and 0.00 along c). No transition at that point up to 3.0 eV higher has a mean Kane energy of 1 eV.", "Some polarisation reaches 1 per μm at 2.07 eV, and at 2.30 eV all of them do, a spread of 0.23 eV. By axis, it is first reached at 2.07 eV across c and 2.30 eV along c.", "Up to 9 eV, the mean ε₂, smoothed by 0.1 eV, has peaks of 4.3 at 2.9 eV, 5.4 at 4.2 eV and 6.3 at 5.7 eV.", "Light of 589 nm lies above the direct gap, so the index there is the real part of a complex one, which we haven't tested and which can change fast with the wavelength. The mean index rises by 0.2238 from 656 to 486 nm, for an Abbe number of 8.3, which doesn't count, since the crystal absorbs at or near those wavelengths.", "Sunlight (AM1.5G) offers 17.9 mA/cm² above the band gap of 1.87 eV, of which a film 500 nm thick on a mirror, with no reflection at its front, absorbs 12.8 by direct transitions. With only the radiative loss of a perfect absorber with that gap, a film's efficiency would be 18.3%.", "Spin–orbit coupling, which is left out, narrows the band gap by 0.07 eV, and may move the onsets by as much."]}, "run_times": {"this_property": ["HSE06 single point with band energies (4 atoms, 108 k-points, bands at 2 k-points): 22 s on 16 vCPUs (Intel Xeon).", "r²SCAN+rVV10 single point with independent-particle optics (4 atoms, 196 k-points, 54 bands, k·p interpolation between the k-points): 30 s on 4 vCPUs (Intel Xeon).", "r²SCAN+rVV10 single point with independent-particle optics (4 atoms, 196 k-points, 1 k-point for the optics, 19 empty bands): 25 s on 4 vCPUs (Intel Xeon).", "Together these used 9.5 vCPU-minutes."]}}